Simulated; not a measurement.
{"formula": "Li3Y2PuS6", "space_group": "C2/m", "property": "band gap", "method": {"name": "HSE06, without phonons or spin–orbit coupling", "program": "dft", "known_error": "We have no test on such magnets, and in our tests on four magnetic dioxides of actinides HSE06 missed the measured gap by 0.3 eV on average."}, "notes": ["The least direct gap is taken within one spin.", "Spin–orbit coupling, which is left out, splits a partly filled f shell, and may change this gap markedly.", "Coordinates of k are in the reciprocal axes of the conventional cell.", "The remaining notes are on the crystal's structure and ground state.", "A partly filled 5f shell has several states in r²SCAN, and a calculation can end in one that is up to 0.1 eV per atom above the lowest, with another gap and another ranking of the magnetic orders.", "r²SCAN puts the filled 5f levels of plutonium too high and the empty ones too low, so the real gap may be much wider than r²SCAN's.", "r²SCAN can choose the wrong magnetic order, or give one to a crystal that really has none."], "caution": "The crystal's structure or ground state is in some doubt; see the notes after the results.", "values": {"band_gap_eV": 2.21, "gap_type": "indirect", "valence_top_at": "Γ", "conduction_bottom_at": "zone-boundary point k = (0, 1, 0)", "least_direct_gap_eV": 2.55, "least_direct_gap_at": "zone-boundary point k = (0, 1, 0)", "band_gap_with_spin_orbit_eV": null}, "structure": {"cell": {"a": 6.848, "b": 11.825, "c": 6.571, "beta": 110.21}, "sites": [["Li", "2a", 0, 0, 0], ["Li", "4g", 0, 0.3296, 0], ["Y", "4h", 0, 0.1663, 0.5], ["Pu", "2d", 0, 0.5, 0.5], ["S", "4i", 0.2444, 0, 0.7512], ["S", "8j", 0.2472, 0.1693, 0.2498]], "relaxed_in": "r²SCAN", "starting_structure": "a calculated one from the Alexandria database"}, "ground_state": {"method": "r²SCAN", "program": "dft", "energy_above_hull_meV_per_atom": 6, "band_gap_eV": 0.94, "band_gap_with_spin_orbit_eV": 0.82, "magnetic_order": "ferromagnetic", "kind_of_order_is_decided_in_this_method": false}, "notes_on_the_results": {"notes": ["Both edges belong to the majority spin.", "HSE06 with spin–orbit coupling isn't set up here for magnets. The change that the coupling makes in r²SCAN would leave a gap of 2.09 eV, but what it does to this partly filled shell there needn't hold in HSE06.", "The remaining notes are on the crystal's structure and ground state.", "The ground state's moments on plutonium are the spins alone, without the orbital moments that spin–orbit coupling brings. The real moments on plutonium, and their order, may be quite different, or they may vanish.", "The magnetic order is undecided, since the lowest states are too close to rank with confidence."]}, "run_times": {"this_property": ["HSE06 single point with band energies, 2 runs (12 atoms, 30 k-points, bands at 8 k-points, spin-polarised): 4.2 to 4.5 min each on 16 vCPUs (Intel Xeon).", "PBEsol+U single point, 2 runs (12 atoms, 12 k-points, spin-polarised): 6 to 13 s each on 4 vCPUs (Intel Xeon).", "PBEsol+U search for the lowest filling of the orbitals (12 atoms, 12 k-points, spin-polarised, light settings): 33 s on 4 vCPUs (Intel Xeon).", "Together these used 2.4 vCPU-hours."]}}